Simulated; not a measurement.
{"formula": "La2FeGaO6", "space_group": "P2_1/c", "property": "orbital make-up of the electronic states", "method": {"name": "r²SCAN+U (U = 2.5 eV on Fe), with Löwdin's projections of the states", "program": "our DFT code", "known_error": "In our tests on eleven compounds of Cr to Ni, VASP's U, which acts on other orbitals than our DFT code's, gave the d states 1 to 9 points more of the valence edge, in one made the lowest empty state another band's, and moved the d states' centre up by up to 0.4 eV and the anion's p down by up to 0.6 in the five where those were compared, while another choice of orbitals often changes a share by 10 to 60% of itself."}, "notes": ["Our DFT code projects the states on free atoms' orbitals, made orthogonal by Löwdin's method, and our own script averages over energy, so counts and shares are approximate.", "A shell's centre is the mean energy of the middle 80% of its filled states, over all its element's atoms, and its marks are the means around their 10% and 90% points. Its count includes its share of the bonds, so a formally empty shell has one too.", "What a shell has below the lowest energy that is counted, as in the 2s bands of N, O and F, is left out, so its count can be short.", "Energies are from the valence-band top, and states are counted down to −12 eV, or −17 for Ga 4s. A shell may have gaps between its marks, so its centre is a mean and needn't be a level. Weight in a distant band can pull a mark far out, and the centre too.", "The U lowers the filled states of the shell that it acts on and raises the empty ones, so these figures depend on its size.", "The shares of the highest filled and the lowest empty state are means over any states that are degenerate with them. Those within 0.3 eV can differ, since a flatter band nearby can outweigh that state.", "The rest of the states lies in shells that aren't named, such as most elements' outer s, or in no orbital, as between the atoms. Most metals' empty p shells aren't projected on, so their neighbours' counts and shares take in part of that weight.", "The d shell of La is wide enough to take in part of the neighbours' states, so its weight in the filled states can be too high.", "The f shell of La is empty in the free atom, so its count is mixed in from other states, and its weight in the filled states depends much on the projection.", "r²SCAN puts the empty f levels of La too low, so their share of the lowest empty states can be too high.", "The remaining notes are on the crystal's structure and ground state.", "In our tests on oxides, the gap in r²SCAN with a U missed measured ones by 0.5 eV on average, and was about as often too wide as too narrow.", "r²SCAN+U can choose the wrong magnetic order, or give one to a crystal that really has none."], "values": {"filled_shells": {"La 5d": {"electrons_per_atom": 1.1, "centre_eV": -3.03, "lower_mark_eV": -5.2, "upper_mark_eV": -1.6}, "La 4f": {"electrons_per_atom": 0.2, "centre_eV": -2.18, "lower_mark_eV": -4.4, "upper_mark_eV": -1.1}, "Fe 3d": {"electrons_per_atom": 5.6, "centre_eV": -5.8, "lower_mark_eV": -7.1, "upper_mark_eV": -1.9}, "Ga 4s": {"electrons_per_atom": 0.5, "centre_eV": -6.41, "lower_mark_eV": -7.6, "upper_mark_eV": -3.2}, "Ga 4p": {"electrons_per_atom": 0.7, "centre_eV": -4.16, "lower_mark_eV": -5.8, "upper_mark_eV": -2.0}, "O 2p": {"electrons_per_atom": 4.9, "centre_eV": -2.54, "lower_mark_eV": -5.2, "upper_mark_eV": -1.0}}, "shares_within_0.3_eV_of_the_valence_band_top_percent": {"O 2p": 78, "Fe 3d": 16, "La 5d": 1, "La 4f": 1, "the rest": 4}, "shares_within_0.3_eV_of_the_conduction_band_bottom_percent": {"Fe 3d": 86, "O 2p": 9, "La 5d": 2, "La 4f": 2, "the rest": 1}, "shares_of_the_highest_filled_state_percent": {"O 2p": 79, "Fe 3d": 16, "La 5d": 1, "La 4f": 1, "the rest": 3}, "shares_of_the_lowest_empty_state_percent": {"Fe 3d": 87, "O 2p": 6, "La 5d": 3, "La 4f": 3, "the rest": 1}}, "structure": {"cell": {"a": 5.545, "b": 5.55, "c": 9.595, "beta": 125.24}, "sites": [["La", "4e", 0.2567, 0.0281, 0.7502], ["Fe", "2a", 0, 0, 0], ["Ga", "2d", 0.5, 0, 0.5], ["O", "4e", 0.178, 0.0131, 0.2522], ["O", "4e", 0.262, 0.7172, 0.0397], ["O", "4e", 0.3224, 0.2211, 0.0398]], "relaxed_in": "r²SCAN+U (U = 2.5 eV on Fe)", "starting_structure": "a calculated one from the Materials Project"}, "ground_state": {"method": "r²SCAN+U", "program": "our DFT code", "energy_above_hull_meV_per_atom": 11, "magnetic_order": "antiferromagnetic"}, "run_times": {"this_property": ["Our DFT code, r²SCAN+U single point with density of states (40 atoms, 4×4×4 k-mesh, 7×7×7 k-mesh for the density of states, spin-polarised): 6.8 min on 16 vCPUs (AMD EPYC)."]}}